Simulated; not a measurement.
{"formula": "Mn15Si26", "space_group": "Fddd", "property": "the gap and the moments in a hybrid functional", "method": {"name": "a repeat of a hybrid functional, starting from the crystal as relaxed in r²SCAN", "program": "Our DFT code for the ground state", "settings": {"hybrid": "HSE06"}, "the_first_calculation_was_run_in": "HSE06", "as_run": ["HSE06 couldn't be repeated in VASP. This calculation in a hybrid functional is kept to smaller cells."], "the_first_calculation_in_general": "Bands and any moments are made self-consistent in the hybrid from the ground state's magnetic order, with atoms held and without spin–orbit coupling. The less a crystal screens, the more exact exchange it needs. In our tests against 125 nonmagnetic solids' measured gaps, HSE06 was mostly nearer where PBE0 gave under 5 eV, which averaged 0.5 too wide. PBE0 was nearer above. Beyond 6.5 eV both fell short. Our DFT code gives the levels and the moments, and our own scripts find the band edges among them."}, "values": {}, "structure": {"origin_choice": 2, "cell": {"a": 7.686, "b": 7.747, "c": 64.468}, "sites": [["Mn", "8a", 0.125, 0.125, 0.125], ["Mn", "16g", 0.125, 0.125, 0.058], ["Mn", "16g", 0.125, 0.125, 0.2578], ["Mn", "16g", 0.125, 0.125, 0.3252], ["Mn", "16g", 0.125, 0.125, 0.3899], ["Mn", "16g", 0.125, 0.125, 0.4595], ["Mn", "16g", 0.125, 0.125, 0.5236], ["Mn", "16g", 0.125, 0.125, 0.5927], ["Si", "16f", 0.125, 0.4634, 0.125], ["Si", "32h", 0.042, 0.3704, 0.0089], ["Si", "32h", 0.0473, 0.3605, 0.2771], ["Si", "32h", 0.0581, 0.3469, 0.546], ["Si", "32h", 0.0768, 0.3273, 0.8166], ["Si", "32h", 0.0973, 0.3048, 0.0876], ["Si", "32h", 0.114, 0.2926, 0.3564]], "relaxed_in": "r²SCAN", "starting_structure": "a measured one from the Crystallography Open Database"}, "notes_on_the_results": {"notes": ["HSE06 couldn't be repeated in VASP. This calculation in a hybrid functional is kept to smaller cells."]}, "run_times": {"this_calculation": ["VASP, preparation for a hybrid that wasn't run, unfinished (82 atoms, 9 k-points, spin-polarised): 42 min on 16 vCPUs (AMD EPYC)."]}}